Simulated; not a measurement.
{"formula": "Fe3Co", "space_group": "Pmma", "property": "magnetic moments under pressure", "method": {"name": "r²SCAN, from cells of slightly less and more volume with the shape and atoms relaxed, at 0 K", "program": "dft", "known_error": "In our tests of r²SCAN on three strongly magnetic metals, the net moment's fall with pressure was within 12% of the measured one in two of them, but three times too small in YFe₂, and in 29 crystals whose d ln m/d ln V was 1 or more, another meta-GGA found no magnetic order in half, and typically differed by a factor of two in the rest."}, "notes": ["The remaining notes are on the crystal's structure and ground state.", "r²SCAN puts the magnetic metals Cr, Fe and Co too low in energy beside many of their compounds, so one that has been made can seem unstable, most of all where that element is among its competing phases.", "r²SCAN can give a metal moments that are too large, or that the real one lacks, and can choose the wrong order."], "caution": "The crystal's structure or ground state is in some doubt; see the notes after the results.", "structure": {"cell": {"a": 2.831, "b": 4.022, "c": 8.059}, "sites": [["Fe", "2e", 0.25, 0, 0.1258], ["Fe", "2e", 0.25, 0, 0.6249], ["Fe", "2f", 0.25, 0.5, 0.3713], ["Co", "2f", 0.25, 0.5, 0.8773]], "relaxed_in": "r²SCAN", "starting_structure": "a calculated one from the Alexandria database"}, "values": {"log_moment_slope_with_log_volume": 0.47, "hydrostatic_bulk_modulus_GPa": 192}, "ground_state": {"method": "r²SCAN", "program": "dft", "energy_above_hull_meV_per_atom": 27, "magnetic_order": "ferromagnetic"}, "notes_on_the_results": {"notes": ["With 2% less and more volume (steps of 0.02 in ln V), and the shape and atoms relaxed, in the same magnetic order, the pressure changes by +4.02 and −3.67 GPa, which is a bulk modulus of 192 GPa. Each 1% of volume changes a by 0.34%, b by 0.33% and c by 0.33%.", "The integral of the spin density's size, which is 2.76 μB per atom, changes by −0.95% when squeezed and by +0.93% when stretched, so d ln m/d ln V is 0.47. The net moment changes by −0.069 and +0.066 μB per formula unit.", "The remaining notes are on the crystal's structure and ground state.", "Another structure of this formula, one from the Materials Project in space group P4/mmm, lies 21 meV per atom below the crystal."]}, "run_times": {"this_property": ["r²SCAN relaxation in a fixed cell, 8 runs (8 atoms, 936 k-points, spin-polarised): from 14 s (3 steps) to 50 s (4 steps) on 16 vCPUs, summing to 3.8 min."]}}